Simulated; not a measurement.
{"step": "MoO2I* → MoOI* + O*", "face": "tetragonal MoSi₂(110)", "about": "Part of a network of reactions for the thermal atomic layer deposition of MoSi2 on itself. The slab was cut from the crystal at rev-vdW-DF2's lattice (a = 3.215, c = 7.867 Å), and is 6.8 Å thick, with its lowest 50% of atoms held and Mo and Si outermost. In rev-vdW-DF2 its surface energy is 8% above that of the lowest face that was tried, (112), at chemical potentials midway between those of the film's equilibria with its two neighbouring solids. In rev-vdW-DF2's tests of this slab with Cl, CO and an adatom, a finer k-mesh than the energies' moved an energy of adsorption by up to 0.005 eV (0.2%), a wider cell (where the site was the same) by 0.007 eV (0.3%), and more held layers by 0.04 eV (2.1%), where the percentages are of those energies' mean size. The film is taken to be this form of the crystal, though it may grow in another, or be amorphous.", "method": "Plane-wave PAW DFT in our DFT code. rev-vdW-DF2 made the structures and vibrations, from starts that learned potentials proposed, and r²SCAN+rVV10, optB88-vdW and RPBE are single points on those structures. optB88-vdW is close kin to rev-vdW-DF2, so their agreement shows little, and RPBE has no dispersion, so it binds large fragments too weakly. A star marks what is adsorbed. Each fragment is alone in its cell on a clean face, where a film that grows is crowded and rough. Energies are electronic, with no zero-point energy unless they say so. The slab is Mo28Si56, with its lowest 42 atoms held, in a cell of 1.25 nm² by 22.5 Å, with a dipole correction. Its k-mesh is 2×2 shifted for structures and 3×3 for energies, which are extrapolated from a Gaussian smearing of 0.2 eV. Each energy had a search for lower electronic states. rev-vdW-DF2's also tested for a magnet, and the other methods have spin only where it found one. Wavenumbers are with the slab held still, so by the reduced mass the stretch of a bond to one of its atoms is too low, by up to about half where that atom is much the lighter. Reactants and products are each at their lowest found, and apart, from runs that aren't among those timed here. Atoms count as bonded within 1.22 times the sum of their covalent radii plus 0.1 Å, and hollows of different stacking aren't told apart.", "search": "The learned potential PET-MAD began 18 scans and 40 guesses with the bonds half made, and refined the lowest, which it also tried at 24 other places. Another learned potential climbed from 32 copies of the lowest tops. DFT tried 2 of the lowest paths, and a lower one may exist. Moves between sites and conformers are taken to be faster than the step. One calculator jumped between all these structures, which is the likely cause of any warning on its trajectory's energy.", "known_errors": ["Against 15 barriers of small molecules on Ru, Rh, Ir and NiAl, derived from measurements (three are those of functionals that match molecular beams, one of them RPBE), the mean absolute error was 0.41 eV (46% of the mean size) in rev-vdW-DF2, 0.50 (55%) in r²SCAN+rVV10, 0.35 (39%) in optB88-vdW and 0.16 (18%) in RPBE. On average rev-vdW-DF2 put the 7 from the gas 0.56 eV (77%) too low, the 5 splittings on the surface 0.29 eV (31%) too low and the 3 recombinations 0.28 eV (22%) too high. In rev-vdW-DF2, 29 differences between them of over 0.2 eV (0.87 on average) were 58% off, and 86% had the right sign. So rev-vdW-DF2 missed our pass mark (0.2 eV and 25%, with differences under 50% off and 85% right in sign). RPBE met it. Trends between faces are barely tested. No measured case had a halogen, a precursor or a large ligand, or was on Mo or a silicide.", "In all 26 whole reactions that were checked against tabulated enthalpies (of metal halides, carbonyls and RuO₄), all four methods put the way from the gaseous precursor to the film too far uphill, by a mean 1.6 to 1.9 eV a molecule (47% to 57% of the mean size). Their spread doesn't show this error, and how it's shared among the steps is unknown.", "A random 162 steps were searched again on PET-MAD alone, about three times as hard and from another seed. In rev-vdW-DF2 its top was over 0.1 eV lower (about 14% of a typical barrier) in 24, and that much higher in 11. Only 10 of the lower ones were converged saddles that lead to the products, and those were at most 0.5 eV lower.", "As a test of the program alone, VASP made r²SCAN+rVV10 single points on the same structures for 1099 steps of smaller fragments without spin. Its barriers differed from our DFT code's by a mean 0.004 eV (0.6% of their mean size), and by at most 0.03."], "outcome": "The top is a saddle that was converged on DFT's forces, with a negative curvature along its mode. DFT relaxations from its two sides gave the structures before and after it. Those could stop at 0.05 eV/Å, so either may be a shelf and no true minimum.", "top_above_the_reactants_eV": {"rev-vdW-DF2": 0.46, "r²SCAN+rVV10": 0.38, "optB88-vdW": 0.45, "RPBE": 0.53, "range": "0.15 eV, 33% of their mean size (0.08 eV without RPBE)"}, "reaction_energy_eV": {"rev-vdW-DF2": -0.06, "r²SCAN+rVV10": -0.25, "optB88-vdW": -0.08, "RPBE": -0.06, "range": "0.19 eV, 169% of their mean size (0.19 eV without RPBE)", "signs": "agree"}, "rates": {"about": "By transition-state theory, at kT/h over the highest in free energy of the top and the two sides, with no tunnelling, diffusion or count of equivalent paths. Where two fragments meet, a constant is per site, and is to be multiplied by both coverages. The adsorbate's atoms vibrate harmonically on a rigid slab, with imaginary modes and those under 50 cm⁻¹ raised to that, which understates the entropy of what is loosely bound.", "°C": [200, 300, 400], "forward": {"rev-vdW-DF2_zero_point_change_to_the_top_eV": -0.01, "rev-vdW-DF2_prefactor_over_the_top_at_300_°C_per_s": "2.0e+12", "log10_rate_constant_per_s": {"rev-vdW-DF2": [7.5, 8.3, 8.9], "r²SCAN+rVV10": [8.4, 9.1, 9.6], "optB88-vdW": [7.6, 8.5, 9.0], "RPBE": [6.7, 7.7, 8.4], "range": [1.7, 1.4, 1.2], "range_without_RPBE": [0.9, 0.8, 0.7]}}, "backward": {"rev-vdW-DF2_zero_point_change_to_the_top_eV": -0.01, "rev-vdW-DF2_prefactor_over_the_top_at_300_°C_per_s": "3.0e+12", "log10_rate_constant_per_s": {"rev-vdW-DF2": [7.0, 7.9, 8.6], "r²SCAN+rVV10": [5.8, 7.0, 7.8], "optB88-vdW": [6.9, 7.9, 8.6], "RPBE": [6.3, 7.4, 8.1], "range": [1.2, 0.9, 0.8], "range_without_RPBE": [1.2, 0.9, 0.8]}}}, "in_rev-vdW-DF2": {"apart": {"MoO2I*": "Mo to 2 Mo and 2 Si; I to 1 Mo; O to 1 Mo (×2)", "MoOI*": "Mo to 2 Mo and 2 Si; I to 1 Mo; O to 1 Mo", "O*": "O to 1 Mo and 2 Si"}, "along_the_path": {"before": {"eV_against_the_top_on_the_structures_mesh": -0.09, "parting_Mo1–O3_Å": 2.08, "bonded": "Mo to 2 Mo and 2 Si; I to 1 Mo; O to 1 Mo and 1 Si; O to 1 Mo"}, "top": {"eV_against_the_top_on_the_structures_mesh": 0.0, "parting_Mo1–O3_Å": 2.5, "bonded": "Mo to 2 Mo and 2 Si; I to 1 Mo; O to 1 Mo and 1 Si; O to 1 Mo"}, "after": {"eV_against_the_top_on_the_structures_mesh": -0.16, "parting_Mo1–O3_Å": 3.35, "bonded": "Mo to 2 Mo and 2 Si; I to 1 Mo; O to 1 Mo and 1 Si; O to 1 Mo"}}, "at_the_top": {"bonds_to_the_slab_Å": {"Mo1–Si(s)": [2.36, 2.48], "Mo1–Mo(s)": [2.83, 3.14], "I2–Mo(s)": [2.88], "O3–Si(s)": [1.73], "O3–Mo(s)": [2.22], "O4–Mo(s)": [2.0]}, "own_bonds_Å": {"Mo1–I2": 2.71, "Mo1–O3": 2.5, "Mo1–O4": 1.82}, "bader_charge_e": -1.8, "bader_charges_e": {"Mo1": 0.87, "I2": -0.39, "O3": -1.35, "O4": -0.92}, "work_function_eV": {"clean": 4.45, "with_it": 4.54}, "d_band_centre_of_the_bonded_atoms_when_clean_eV": -0.11, "largest_move_of_a_slab_atom_Å": 0.34, "wavenumbers_cm-1": "66i 39 79 105 152 174 206 241 297 431 527 682", "structure_Å": "Mo1 0.00 0.00 1.83; I2 2.17 -1.25 2.86; O3 -2.16 -1.17 1.35; O4 -1.13 1.43 1.96; Si(s) -0.36 -1.06 -0.25; Si(s) 1.42 1.21 0.20; Mo(s) -1.28 1.72 -0.02; Mo(s) 2.14 -1.37 -0.01; Si(s) -3.03 -0.32 0.12; Mo(s) -2.16 -2.86 -0.08"}}, "run_times": ["a search for a fragment's poses with the learned potential PET-MAD (88 atoms): 470 s on 16 vCPUs (AMD EPYC).", "a search for a step's saddles with the learned potential PET-MAD (88 atoms): 853 s on 16 vCPUs (AMD EPYC).", "rev-vdW-DF2 search for a saddle and its ends in our DFT code, with the learned potential PET-MAD choosing the steps (88 atoms): 1,891 s on 16 vCPUs (Intel Xeon).", "rev-vdW-DF2 relaxation of a slab in our DFT code (84 atoms): 23 s on 16 vCPUs (AMD EPYC).", "rev-vdW-DF2 single point on a slab in our DFT code, with a search for lower electronic states, 3 runs (84 to 88 atoms): 35 to 419 s each on 16 vCPUs (AMD EPYC, Intel Xeon).", "r²SCAN+rVV10 single point on a slab in our DFT code, with a search for lower electronic states, 2 runs (84 to 88 atoms): 183 to 251 s each on 16 vCPUs (Intel Xeon).", "optB88-vdW single point on a slab in our DFT code, with a search for lower electronic states, 2 runs (84 to 88 atoms): 50 to 63 s each on 16 vCPUs (AMD EPYC, Intel Xeon).", "RPBE single point on a slab in our DFT code, with a search for lower electronic states, 2 runs (84 to 88 atoms): 101 to 107 s each on 16 vCPUs (Intel Xeon).", "searches for saddles and their ends with a learned potential, and not DFT (88 atoms): 18 s on one shared H100.", "rev-vdW-DF2 force constants of an adsorbate by finite differences in our DFT code (88 atoms): 807 s on 16 vCPUs (AMD EPYC)."]}